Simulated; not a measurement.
{"molecule": "Ru(CO)4(py)", "what": "How tetracarbonyl(pyridine)ruthenium ionises, takes up an electron and breaks into ions, in the gas", "formula": "C9H5NO4Ru", "ligands": {"CO": "carbonyl", "py": "pyridine"}, "about": "Each species is calculated as one molecule in vacuum, in its lowest form found. Molecules are chosen to fill series, and some have never been made.", "series": ["The ions of M(CO)4(py), in the gas", "The ions of Ru(CO)4L (L neutral), in the gas", "Ions by the loss of CO from M(CO)4(py), in the gas", "Ions by the loss of CO from Ru(CO)4L (L neutral), in the gas", "Ions by the loss of py from M(CO)4(py), in the gas", "Ions by the loss of L from Ru(CO)4L (L neutral), in the gas"], "method": {"program": "PySCF 2.15.1, with density fitting. Our own code converges most of its orbitals, by direct minimisation, moves the atoms, and does some of its sums in a faster order.", "structures": "Relaxed in ωB97X-D3(BJ) and def2-TZVP (def2-SVP on C and H past 12 atoms), with core potentials beyond Kr, and with diffuse s and p functions for an anion. Differences of its forces gave the harmonic vibrations. Hirshfeld's charges and spins rest on spherical, spin-restricted Hartree–Fock atoms in their ground configurations, with fractional fillings.", "search": "A neutral's shapes, conformers and spins were searched with the learned potential OrbMol-v2, and then with DFT. Each ion was relaxed in its likely spins, first in def2-SVP, from the neutral's structure, from forms that the potential proposed and, with up to 8 atoms, from stretched and bent ones. It's the lowest form that any start reached, even if its bonds changed. Other isomers weren't searched for, and may lie lower. For Ru(CO)4(py)⁻, a low form with other bonds that the search had passed over was then tried in ωB97M-V. Whatever its spin, such a further form is given only if, with the shared terms, it's over 0.05 eV below the first in ωB97M-V, and below it in another functional too.", "energies": "Differences of single points on those structures, with all electrons and scalar relativity (X2C), in x2c-TZVPPall with diffuse s, p and d functions (on H, x2c-TZVPall with a diffuse s). Each electronic state is the lowest found in ωB97X-D3(BJ), and the other methods start from it. Open shells are unrestricted, and so is a singlet where that was found to lower it. The main method is ωB97M-V, whose VV10 term is added after convergence, and B2GP-PLYP is a double hybrid. Each species has the spin that is lowest in ωB97M-V, unless all three other functionals put another lower. PBE0, and r²SCAN more so, tend to spread a hole or an extra electron too widely, which makes such ions too stable. An anion counts only if it holds its electron, in ωB97M-V and at its own structure, since the energy of one that doesn't depends on the basis.", "shared_terms": "Every method's value includes the same spin–orbit shift, from two-component X2C with Boettger's screening, in a split-valence basis, with 30% exact and 70% non-collinear Slater exchange, whose spin part is scaled where a transition metal's spin would otherwise change. In tests that scaling itself lowered a state by up to 0.14 eV (2% of an ionisation energy), and which states had it isn't recorded. The shift can also miss much of a degenerate level's lowering, which matters most in small radicals of heavy metals. Adiabatic values and thresholds are for 0 K, with the same unscaled zero-point energies. Vertical ones have none. An affinity is positive where the anion lies below the neutral.", "neutrals_whose_search_was_refined_in_PBE0-D3(BJ)_in_dft": ["Ru(CO)4(py)", "Ru(CO)3(py)", "CO", "Ru(CO)4", "pyridine"]}, "checks_against_measurements": ["On 24 measured vertical ionisation energies of transition metals' compounds (d⁰ and d¹⁰ halides and oxides, metallocenes and two carbonyls), ωB97M-V is off by a mean of 0.22 eV (2.3%), which passes the limit of 5% that was set beforehand, as do its trends. It had no case like this one, so this counts as unchecked.", "On 23 measured adiabatic ionisation energies of transition metals' compounds (small oxides, carbonyls, Cp compounds and three monofluorides), ωB97M-V is off by a mean of 0.22 eV (2.9%), which passes the limit of 5% that was set beforehand, as do its trends. It had no case like this one, so this counts as unchecked.", "On 36 measured adiabatic electron affinities of transition metals' compounds (mostly oxides and carbonyls, with only two halides), ωB97M-V is off by a mean of 0.20 eV (9.8%), which passes the limit of 12% that was set beforehand, as do its trends. It had no case like this one, so this counts as unchecked.", "On 14 measured vertical detachment energies (two thirds of them of metal halides' closed-shell anions), ωB97M-V is off by a mean of 0.13 eV (2.7%), but that is too few to judge. It gave no value for 1 more. Its mean signed error is -2.0%, and its largest is 0.22 eV. Its differences between related molecules are 17% off, and 5 of the 5 that are clearly not zero have the right sign. The other methods' mean errors are PBE0-D3(BJ) 11.1% on 14, r²SCAN-D4 15.0% on 14, B2GP-PLYP-D3(BJ) 5.4% on 14, CCSD(T) 1.2% on 14.", "On 16 measured thresholds of dissociative ionisation (of halomethanes, three hydrides and three carbonyls), ωB97M-V is off by a mean of 0.25 eV (2.1%), which passes the limit of 3% that was set beforehand, as do its trends. It had no case like this one, so this counts as unchecked.", "Vertical affinities and the other thresholds have no check of their own."], "check_of_the_search": "120 of these molecules, of up to 25 atoms, were drawn at random and calculated again from other starts, with twice the search. Of 63 main-group ones, 59 kept their ionisation energies and adiabatic affinity within 0.05 eV (about 0.5% of an ionisation energy), and in 1 a value changed by over 0.2 eV or only one search found the ion. Of 57 with a transition metal, 54 kept their ionisation energies and adiabatic affinity within 0.05 eV (about 0.5% of an ionisation energy), and in none a value changed by over 0.2 eV or only one search found the ion.", "check_in_a_second_code": "Psi4 1.11 repeated ωB97M-V's single points for 56 small molecules drawn at random, from its own first guess and with no search for the electronic state. Of 99 adiabatic ionisation energies and affinities, 88 agree within 0.02 eV (about 0.2% of an ionisation energy, or 1% of an affinity), and 9 differ by over 0.1 eV. In 8 of those Psi4's total energies are the higher, as they would be if it stopped in a higher state. The median difference is 0.3 meV. ", "doubts": ["Some of these results are doubtful; see the notes after them."], "ionisation": {"vertical_ionisation_energy": {"eV": {"ωB97M-V": 7.34, "PBE0-D3(BJ)": 7.46, "r²SCAN-D4": 7.53, "B2GP-PLYP-D3(BJ)": 7.7}, "agreement": "They agree on its sign, and span 0.36 eV (5% of ωB97M-V's).", "of_which_eV": {"spin–orbit": -0.01}}, "adiabatic_ionisation_energy": {"eV": {"ωB97M-V": 6.35, "PBE0-D3(BJ)": 6.52, "r²SCAN-D4": 6.67, "B2GP-PLYP-D3(BJ)": 6.77}, "agreement": "They agree on its sign, and span 0.42 eV (7% of ωB97M-V's).", "of_which_eV": {"zero-point": 0.01, "spin–orbit": 0.0}}, "the_ion's_relaxation_from_the_neutral's_structure_in_ωB97M-V_eV": -1.02, "the_orbital_that_is_emptied_in_ωB97M-V": {"percent_on": {"Ru 4d": 49, "C 2p": 21, "O 2p": 14, "C 2s": 10, "beyond the free atoms' filled and partly filled shells": 5}, "rms_radius_Å": 1.8, "without_that_electron_it_is_a": "doublet"}}, "attachment": {"vertical_electron_affinity": {"eV": {"ωB97M-V": 0.41, "PBE0-D3(BJ)": 0.57, "r²SCAN-D4": 0.69, "B2GP-PLYP-D3(BJ)": 0.39}, "agreement": "They agree on its sign, and span 0.30 eV (73% of ωB97M-V's).", "of_which_eV": {"spin–orbit": 0.0}}, "adiabatic_electron_affinity": {"the_ion_is": "loosely held pieces", "eV": {"ωB97M-V": 1.0, "PBE0-D3(BJ)": 1.22, "r²SCAN-D4": 1.33, "B2GP-PLYP-D3(BJ)": 1.17}, "agreement": "They agree on its sign, and span 0.33 eV (33% of ωB97M-V's).", "of_which_eV": {"zero-point": 0.09, "spin–orbit": 0.0}}, "anion's_vertical_detachment_energy": {"the_ion_is": "loosely held pieces", "eV": {"ωB97M-V": 2.57, "PBE0-D3(BJ)": 2.72, "r²SCAN-D4": 2.81, "B2GP-PLYP-D3(BJ)": 2.77}, "agreement": "They agree on its sign, and span 0.24 eV (9% of ωB97M-V's).", "of_which_eV": {"spin–orbit": 0.0}}, "the_ion's_relaxation_from_the_neutral's_structure_in_ωB97M-V_eV": -0.5, "the_extra_electron's_orbital_in_the_relaxed_anion_in_ωB97M-V": {"percent_on": {"C 2p": 43, "O 2p": 19, "Ru 4d": 19, "C 2s": 9, "beyond the free atoms' filled and partly filled shells": 8}, "rms_radius_Å": 2.1, "without_that_electron_it_is_a": "singlet"}, "notes": ["Ru(CO)4(py)⁻ has 1 stretched or broken Ru–N bond (6.94 Å). Without the long bond, its pieces are C4O4Ru (Hirshfeld charge -0.91) and C5H5N (Hirshfeld charge -0.09).", "A spectrum is unlikely to show the adiabatic value, since that form is so unlike the neutral, and a barrier may lie between them.", "In the search's def2-SVP, the lowest form with the neutral's bonds is a doublet 0.3 eV higher, which may not be a minimum."]}, "breaking": {"a_threshold_is": "The least energy that an electron has to bring, for two parts at rest in their lowest forms. An ion can appear later than that, since no barrier or rate of breaking is calculated, and attachment happens only at the molecule's resonances, which aren't calculated either. A negative threshold means that the step gives out energy. To break a bond into neutrals or an ion pair, an electron usually has to excite the molecule first, which can take several eV more than the energy given. Only the breaks that are listed were calculated, and another, such as one within a ligand or the loss of H2 or HX, may need less.", "breaks": [{"parts": [{"species": "Ru(CO)3(py)", "name": "tricarbonyl(pyridine)ruthenium", "spins": {"Ru(CO)3(py)": "singlet", "Ru(CO)3(py)⁺": "doublet", "Ru(CO)3(py)⁻": "doublet"}, "in_ωB97M-V_eV": {"adiabatic ionisation energy": 6.15, "adiabatic electron affinity": 0.87}}, {"species": "CO", "name": "carbon monoxide", "spins": {"CO": "singlet", "CO⁺": "doublet"}, "in_ωB97M-V_eV": {"adiabatic ionisation energy": 14.21}, "notes": ["No form of CO⁻ was found that holds its electron and lies less than 1 eV above CO, in ωB97X-D3(BJ) and without zero-point energy."]}], "thresholds": [{"bond dissociation energy at 0 K": "Ru(CO)4(py) → Ru(CO)3(py) + CO", "eV": {"ωB97M-V": 1.11, "PBE0-D3(BJ)": 1.25, "r²SCAN-D4": 1.32, "B2GP-PLYP-D3(BJ)": 1.16}, "agreement": "They agree on its sign, and span 0.21 eV (19% of ωB97M-V's).", "of_which_eV": {"zero-point": -0.09, "spin–orbit": 0.0}}, {"dissociative ionisation": "e⁻ + Ru(CO)4(py) → Ru(CO)3(py)⁺ + CO + 2 e⁻", "eV": {"ωB97M-V": 7.26, "PBE0-D3(BJ)": 7.68, "r²SCAN-D4": 7.98, "B2GP-PLYP-D3(BJ)": 7.99}, "agreement": "They agree on its sign, and span 0.73 eV (10% of ωB97M-V's).", "of_which_eV": {"zero-point": -0.08, "spin–orbit": -0.01}, "dissociation_energy_of_Ru(CO)4(py)⁺_into_these_in_ωB97M-V_eV": 0.91}, {"dissociative ionisation": "e⁻ + Ru(CO)4(py) → Ru(CO)3(py) + CO⁺ + 2 e⁻", "eV": {"ωB97M-V": 15.33, "PBE0-D3(BJ)": 15.23, "r²SCAN-D4": 15.15, "B2GP-PLYP-D3(BJ)": 15.19}, "agreement": "They agree on its sign, and span 0.18 eV (1% of ωB97M-V's).", "of_which_eV": {"zero-point": -0.08, "spin–orbit": 0.0}, "dissociation_energy_of_Ru(CO)4(py)⁺_into_these_in_ωB97M-V_eV": 8.98}, {"dissociative attachment": "e⁻ + Ru(CO)4(py) → Ru(CO)3(py)⁻ + CO", "eV": {"ωB97M-V": 0.25, "PBE0-D3(BJ)": 0.13, "r²SCAN-D4": 0.02, "B2GP-PLYP-D3(BJ)": 0.2}, "agreement": "They leave its sign open, as one is within 0.05 eV of zero, and span 0.23 eV (92% of ωB97M-V's).", "of_which_eV": {"zero-point": -0.19, "spin–orbit": 0.0}, "dissociation_energy_of_Ru(CO)4(py)⁻_into_these_in_ωB97M-V_eV": 1.25}, {"ion pair": "e⁻ + Ru(CO)4(py) → Ru(CO)3(py)⁻ + CO⁺ + e⁻", "eV": {"ωB97M-V": 14.46, "PBE0-D3(BJ)": 14.11, "r²SCAN-D4": 13.85, "B2GP-PLYP-D3(BJ)": 14.23}, "agreement": "They agree on its sign, and span 0.61 eV (4% of ωB97M-V's).", "of_which_eV": {"zero-point": -0.19, "spin–orbit": 0.0}}]}, {"parts": [{"species": "Ru(CO)4", "name": "tetracarbonylruthenium", "spins": {"Ru(CO)4": "singlet", "Ru(CO)4⁺": "doublet", "Ru(CO)4⁻": "doublet"}, "in_ωB97M-V_eV": {"adiabatic ionisation energy": 7.14, "adiabatic electron affinity": 1.7}}, {"species": "pyridine", "name": "pyridine", "spins": {"pyridine": "singlet", "pyridine⁺": "doublet"}, "in_ωB97M-V_eV": {"adiabatic ionisation energy": 9.12}, "notes": ["No form of pyridine⁻ was found that holds its electron and lies less than 1 eV above pyridine, in ωB97X-D3(BJ) and without zero-point energy."]}], "thresholds": [{"bond dissociation energy at 0 K": "Ru(CO)4(py) → Ru(CO)4 + pyridine", "eV": {"ωB97M-V": 1.03, "PBE0-D3(BJ)": 1.06, "r²SCAN-D4": 1.14, "B2GP-PLYP-D3(BJ)": 1.18}, "agreement": "They agree on its sign, and span 0.15 eV (15% of ωB97M-V's).", "of_which_eV": {"zero-point": -0.07, "spin–orbit": 0.0}}, {"dissociative ionisation": "e⁻ + Ru(CO)4(py) → Ru(CO)4⁺ + pyridine + 2 e⁻", "eV": {"ωB97M-V": 8.17, "PBE0-D3(BJ)": 8.53, "r²SCAN-D4": 8.86, "B2GP-PLYP-D3(BJ)": 8.96}, "agreement": "They agree on its sign, and span 0.79 eV (10% of ωB97M-V's).", "of_which_eV": {"zero-point": -0.06, "spin–orbit": 0.0}, "dissociation_energy_of_Ru(CO)4(py)⁺_into_these_in_ωB97M-V_eV": 1.82}, {"dissociative ionisation": "e⁻ + Ru(CO)4(py) → Ru(CO)4 + pyridine⁺ + 2 e⁻", "eV": {"ωB97M-V": 10.15, "PBE0-D3(BJ)": 10.0, "r²SCAN-D4": 9.96, "B2GP-PLYP-D3(BJ)": 10.3}, "agreement": "They agree on its sign, and span 0.34 eV (3% of ωB97M-V's).", "of_which_eV": {"zero-point": -0.13, "spin–orbit": 0.0}, "dissociation_energy_of_Ru(CO)4(py)⁺_into_these_in_ωB97M-V_eV": 3.8}, {"dissociative attachment": "e⁻ + Ru(CO)4(py) → Ru(CO)4⁻ + pyridine", "eV": {"ωB97M-V": -0.67, "PBE0-D3(BJ)": -0.87, "r²SCAN-D4": -0.98, "B2GP-PLYP-D3(BJ)": -0.79}, "agreement": "They agree on its sign, and span 0.31 eV (46% of ωB97M-V's).", "of_which_eV": {"zero-point": -0.11, "spin–orbit": 0.0}, "dissociation_energy_of_Ru(CO)4(py)⁻_into_these_in_ωB97M-V_eV": 0.33}, {"ion pair": "e⁻ + Ru(CO)4(py) → Ru(CO)4⁻ + pyridine⁺ + e⁻", "eV": {"ωB97M-V": 8.45, "PBE0-D3(BJ)": 8.08, "r²SCAN-D4": 7.84, "B2GP-PLYP-D3(BJ)": 8.34}, "agreement": "They agree on its sign, and span 0.61 eV (7% of ωB97M-V's).", "of_which_eV": {"zero-point": -0.17, "spin–orbit": 0.0}}]}], "notes": ["In ωB97M-V the lowest dissociative ionisation here is e⁻ + Ru(CO)4(py) → Ru(CO)3(py)⁺ + CO + 2 e⁻, at 7.26 eV. It's the lowest in the other methods too.", "In ωB97M-V the lowest dissociative attachment here is e⁻ + Ru(CO)4(py) → Ru(CO)4⁻ + pyridine, at -0.67 eV. It's the lowest in the other methods too."]}, "structures": [{"species": "Ru(CO)4(py)", "spin": "singlet", "in_ωB97X-D3(BJ)": {"parts": [{"part": "Ru", "count": 1, "Hirshfeld_charge_e": 0.16}, {"part": "CO", "count": 3, "distances_Å": {"Ru–C": 1.942}, "Hirshfeld_charge_e": -0.12}, {"part": "CO", "count": 1, "distances_Å": {"Ru–C": 1.879}, "Hirshfeld_charge_e": -0.05}, {"part": "py", "count": 1, "distances_Å": {"Ru–N": 2.187}, "Hirshfeld_charge_e": 0.24}], "angles_degrees": {"C–Ru–C": [90, 91, 116, 122], "C–Ru–N": [86, 91, 177]}, "zero_point_energy_eV": 3.41, "atoms_Å": "Ru 0.000 0.000 0.000; C 1.916 0.312 0.055; O 3.046 0.515 0.070; C -0.742 -0.383 -1.753; O -1.172 -0.578 -2.799; C -1.105 -0.001 1.601; O -1.757 -0.006 2.545; C -0.312 1.836 -0.252; O -0.505 2.955 -0.399; C 1.282 -2.531 1.227; C 1.497 -3.868 1.543; C 0.669 -4.836 0.978; C -0.346 -4.418 0.120; C -0.490 -3.060 -0.143; N 0.312 -2.128 0.392; H 1.900 -1.744 1.659; H 2.304 -4.135 2.228; H 0.810 -5.896 1.206; H -1.029 -5.131 -0.347; H -1.281 -2.697 -0.800"}}, {"species": "Ru(CO)4(py)⁺", "spin": "doublet", "⟨S²⟩_in_ωB97M-V": 0.75, "spins_relaxed": ["doublet", "quartet"], "starts_relaxed": {"by the learned potential": 28, "by DFT": 4}, "in_ωB97X-D3(BJ)": {"parts": [{"part": "Ru", "count": 1, "Hirshfeld_charge_e": 0.31, "Hirshfeld_spin": 0.65}, {"part": "CO", "count": 2, "distances_Å": {"Ru–C": 1.988}, "Hirshfeld_charge_e": 0.1, "Hirshfeld_spin": 0.09}, {"part": "CO", "count": 1, "distances_Å": {"Ru–C": 1.971}, "Hirshfeld_charge_e": 0.07, "Hirshfeld_spin": 0.07}, {"part": "CO", "count": 1, "distances_Å": {"Ru–C": 1.934}, "Hirshfeld_charge_e": 0.07, "Hirshfeld_spin": 0.06}, {"part": "py", "count": 1, "distances_Å": {"Ru–N": 2.143}, "Hirshfeld_charge_e": 0.36, "Hirshfeld_spin": 0.05}], "angles_degrees": {"C–Ru–C": [91, 94, 96, 168], "C–Ru–N": [88, 98, 168]}, "zero_point_energy_eV": 3.423, "atoms_Å": "Ru 0.000 0.000 0.000; C 1.698 -0.195 -1.015; O 2.642 -0.326 -1.621; C -1.133 0.336 -1.577; O -1.773 0.589 -2.476; C -1.479 0.043 1.327; O -2.343 0.047 2.053; C 0.356 1.878 0.293; O 0.562 2.978 0.465; C 0.558 -2.778 0.989; C 0.542 -4.160 1.119; C -0.225 -4.911 0.229; C -0.949 -4.245 -0.760; C -0.880 -2.859 -0.826; N -0.141 -2.138 0.033; H 1.145 -2.152 1.665; H 1.126 -4.634 1.911; H -0.259 -6.001 0.305; H -1.564 -4.788 -1.481; H -1.434 -2.306 -1.586"}}, {"species": "Ru(CO)4(py)⁻", "spin": "doublet", "⟨S²⟩_in_ωB97M-V": 0.76, "starts_relaxed": {"by the learned potential": 24, "by DFT": 4}, "in_ωB97X-D3(BJ)": {"parts": [{"part": "Ru", "count": 1, "Hirshfeld_charge_e": 0.07, "Hirshfeld_spin": 0.32}, {"part": "CO", "count": 2, "distances_Å": {"Ru–C": 1.921}, "Hirshfeld_charge_e": -0.24, "Hirshfeld_spin": 0.24}, {"part": "CO", "count": 2, "distances_Å": {"Ru–C": 1.882}, "Hirshfeld_charge_e": -0.25, "Hirshfeld_spin": 0.09}, {"part": "py", "count": 1, "distances_Å": {"Ru–N": 6.94}, "Hirshfeld_charge_e": -0.09, "Hirshfeld_spin": 0.01}], "angles_degrees": {"C–Ru–C": [98, 121, 148], "C–Ru–N": [60, 61, 103, 109]}, "zero_point_energy_eV": 3.315, "atoms_Å": "Ru 0.000 0.000 0.000; C 1.674 -0.700 -0.630; O 2.680 -1.139 -1.006; C -1.131 -1.032 -1.095; O -1.863 -1.755 -1.640; C 0.223 -0.404 1.825; O 0.256 -0.773 2.929; C -1.162 1.514 0.212; O -1.879 2.416 0.349; C -2.847 -4.441 3.533; C -2.069 -3.401 3.021; C -2.172 -3.096 1.663; C -3.050 -3.850 0.884; C -3.782 -4.869 1.497; N -3.692 -5.168 2.796; H -2.788 -4.705 4.597; H -1.392 -2.834 3.666; H -1.580 -2.288 1.222; H -3.159 -3.643 -0.184; H -4.480 -5.478 0.911"}}], "notes_on_the_results": {"doubts": ["ωB97M-V lies 0.42 eV outside the other functionals' range for e⁻ + Ru(CO)4(py) → Ru(CO)3(py)⁺ + CO + 2 e⁻ (and over 0.3 eV for 1 more threshold), so the main value is unsure. In smaller compounds of transition metals where it did so, CCSD(T) usually lay towards the others."]}, "run_times": ["ωB97X-D3(BJ) relaxations of a neutral species, with its vibrations, and its single points in four functionals and with spin–orbit coupling, and its ions at that structure, its Hartree–Fock orbitals and its dipole in small fields, in PySCF, 2 runs (18 to 20 atoms): 1,411 to 2,214 s each on 16 vCPUs (AMD EPYC, Intel Xeon).", "search over the ions' shapes, conformers and spins, with the learned potential OrbMol-v2, 4 runs (9 to 20 atoms): 23 to 134 s each on 4 vCPUs (AMD EPYC, Intel Xeon).", "ωB97X-D3(BJ) relaxations of a cation, with its vibrations, and its single points in four functionals and with spin–orbit coupling, in PySCF, 2 runs (18 to 20 atoms): 1,527 to 2,231 s each on 16 vCPUs (AMD EPYC).", "ωB97X-D3(BJ) relaxations of an anion, with its vibrations, and its single points in four functionals and with spin–orbit coupling, in PySCF, 2 runs (18 to 20 atoms): 1,996 to 4,869 s each on 16 vCPUs (AMD EPYC).", "ωB97X-D3(BJ) relaxations of an anion, with a single point in ωB97M-V, in PySCF (20 atoms): 381 s on 16 vCPUs (AMD EPYC).", "ωB97X-D3(BJ) relaxations of a neutral species, with its vibrations, and its single points in four functionals and with spin–orbit coupling, and its ions at that structure, its Hartree–Fock orbitals and its dipole in small fields, in PySCF, 2 runs (2 to 11 atoms): 21 to 590 s each on 4 vCPUs (AMD EPYC).", "ωB97X-D3(BJ) relaxations of a cation, with its vibrations, and its single points in four functionals and with spin–orbit coupling, in PySCF, 2 runs (2 to 11 atoms): 26 to 1,861 s each on 4 vCPUs (AMD EPYC, Intel Xeon).", "ωB97X-D3(BJ) relaxations of an anion, in PySCF, 2 runs (2 to 11 atoms): 14 to 216 s each on 4 vCPUs (AMD EPYC).", "ωB97X-D3(BJ) relaxations of a neutral species, with its vibrations, and its single points in four functionals and with spin–orbit coupling, and its ions at that structure, its Hartree–Fock orbitals and its dipole in small fields, in PySCF (9 atoms): 1,235 s on 8 vCPUs (AMD EPYC).", "ωB97X-D3(BJ) relaxations of a cation, with its vibrations, and its single points in four functionals and with spin–orbit coupling, in PySCF (9 atoms): 1,551 s on 8 vCPUs (AMD EPYC).", "ωB97X-D3(BJ) relaxations of an anion, with its vibrations, and its single points in four functionals and with spin–orbit coupling, in PySCF (9 atoms): 1,226 s on 8 vCPUs (AMD EPYC)."]}